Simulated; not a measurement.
{"formula": "Ba2Gd(BO3)2Cl", "space_group": "P2_1/m", "property": "band gap", "method": {"name": "HSE06, without phonons or spin–orbit coupling", "program": "dft"}, "notes": ["HSE06 with spin–orbit coupling isn't set up here for magnets.", "Coordinates of k are in the reciprocal axes of the conventional cell.", "The remaining notes are on the crystal's structure and ground state.", "r²SCAN can choose the wrong magnetic order, or give one to a crystal that really has none."], "values": {"band_gap_eV": 5.75, "gap_type": "indirect", "valence_top_at": "zone-boundary point k = (0.5, 0, 0)", "conduction_bottom_at": "Γ", "least_direct_gap_eV": 5.84, "least_direct_gap_at": "Γ", "band_gap_with_spin_orbit_eV": null}, "structure": {"cell": {"a": 6.478, "b": 5.336, "c": 11.384, "beta": 95.91}, "sites": [["Ba", "2e", 0.0939, 0.25, 0.2084], ["Ba", "2e", 0.3413, 0.25, 0.5735], ["Gd", "2e", 0.3461, 0.25, 0.9114], ["B", "2e", 0.6249, 0.25, 0.2778], ["B", "2e", 0.7894, 0.25, 0.9246], ["O", "2e", 0.4748, 0.25, 0.3545], ["O", "2e", 0.9902, 0.25, 0.9023], ["O", "4f", 0.2893, 0.5292, 0.7584], ["O", "4f", 0.3227, 0.5306, 0.0673], ["Cl", "2e", 0.8497, 0.25, 0.5848]], "relaxed_in": "r²SCAN", "starting_structure": "a calculated one from the Materials Project"}, "ground_state": {"method": "r²SCAN", "program": "dft", "energy_above_hull_meV_per_atom": 0, "band_gap_eV": 4.69, "magnetic_order": "antiferromagnetic"}, "notes_on_the_results": {"on_the_method": {"known_error": "In our tests on crystals other than halides to which it gave 4 to 6 eV, HSE06 missed 14 measured band gaps by 0.4 eV on average, nearly always too narrow, and 28 edges of absorption by as much, either way."}}, "run_times": {"this_property": ["HSE06 single point with band energies (24 atoms, 18 k-points, bands at 8 k-points, spin-polarised): 2.5 min on 16 vCPUs (AMD EPYC)."]}}